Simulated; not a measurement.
{"formula": "Y3MnCo3", "space_group": "C2/m", "property": "relaxed structure and formation energy", "method": {"name": "r²SCAN", "program": "dft", "known_error": "On magnetic metals in our tests, it missed measured formation enthalpies by 0.08 eV per atom and volumes by 2% on average. Its competing phases and elements may have used any of our builds. Put on one zero, their energies agreed within 0.13 meV per atom in nine of ten, but about one magnetic run in fifty ended in another state."}, "notes": ["A learned potential took the relaxation's first steps, and DFT finished it. No distortion of lower symmetry was looked for, except any that an order of spins or orbitals brings, so the crystal may be unstable against one.", "The hull is built from a list of measured and predicted phases of these elements, in the same method. Most of those were relaxed by a learned potential and then loosely by DFT, which in a few left the potential's cell as it was.", "In our tests the cohesive energies of 22 transition metals missed by 0.4 eV per atom on average, and a compound carries its elements' errors in proportion.", "A label such as Y1 counts that element's sites, in the structure's order.", "The formation energy is relative to hcp Y (ferromagnetic in r²SCAN, unlike the real metal; the moments lower that metal by about 40 meV per Y atom), antiferromagnetic δ-Mn (lower in r²SCAN than its usual form) and ferromagnetic fcc Co (lower in r²SCAN than its usual form).", "Our list of phases has no other structure of this formula, so none was compared.", "r²SCAN puts the magnetic metals Cr, Fe and Co too low in energy beside many of their compounds, so one that has been made can seem unstable, most of all where that element is among its competing phases. In our tests, the formation energies of CoSb, Co₂P, Zr₂Co, HfCo₂, FeGe, FeSi and Cr₃Si lay about 0.1 to 0.2 eV per atom above measured ones, but those of Pt's alloys with Cr or Fe (CrPt₃, FePt, FePt₃ and Fe₃Pt) lay about as far below.", "r²SCAN can give a metal moments that are too large, or that the real one lacks, and can choose the wrong order."], "caution": "Some of these results are doubtful; see the notes after them.", "structure": {"cell": {"a": 10.695, "b": 4.114, "c": 13.345, "beta": 110.47}, "sites": [["Y", "4i", 0.0175, 0, 0.3743], ["Y", "4i", 0.1085, 0, 0.9228], ["Y", "4i", 0.2375, 0, 0.2307], ["Mn", "4i", 0.2552, 0, 0.5814], ["Co", "4i", 0.3854, 0, 0.4595], ["Co", "4i", 0.415, 0, 0.9215], ["Co", "4i", 0.4588, 0, 0.7695]], "relaxed_in": "r²SCAN", "before_relaxation": {"source": "a calculated one from the Alexandria database", "space_group": "C2/m", "cell": {"a": 10.576, "b": 4.021, "c": 13.34, "beta": 110.35}, "sites": [["Y", "4i", 0.0195, 0, 0.3739], ["Y", "4i", 0.1084, 0, 0.9247], ["Y", "4i", 0.2408, 0, 0.2285], ["Mn", "4i", 0.2583, 0, 0.5826], ["Co", "4i", 0.3809, 0, 0.4569], ["Co", "4i", 0.4068, 0, 0.9226], ["Co", "4i", 0.4491, 0, 0.7659]]}}, "values": {"formation_energy_eV_per_atom": -0.07, "energy_above_hull_meV_per_atom": 62, "cohesive_energy_eV_per_atom": 4.32, "band_gap_eV": 0.0, "states_at_fermi_level_per_eV_per_atom": 0.3, "unenhanced_sommerfeld_coefficient_mJ_per_K2_per_mol_of_atoms": 0.7, "density_g_per_cm3": 6.02, "volume_Å3_per_atom": 19.64, "magnetic_order": "antiferromagnetic", "kind_of_order_is_decided_in_this_method": true, "net_moment_μB_per_formula_unit": 0.0, "dimensions_of_bonding": 3, "is_polar": false, "nearest_neighbours_Å": {"Co–Co": 2.24, "Mn–Co": 2.48, "Y–Co": 2.88}, "neighbours": {"Y1": "6 Co (2 at 2.88 and 4 at 2.94 Å), 4 Mn (1 at 3.03, 2 at 3.08 and 1 at 3.17 Å) and 4 Y (1 at 3.50, 1 at 3.52 and 2 at 3.59 Å)", "Y2": "7 Co at 2.91 to 3.28 Å and 7 Y at 3.55 to 3.71 Å", "Y3": "6 Co at 2.91 to 3.25 Å, 2 Mn at 3.22 Å and 6 Y at 3.52 to 3.67 Å", "Mn": "4 Co (1 at 2.48, 2 at 2.49 and 1 at 2.69 Å), 2 Mn at 2.97 Å and 6 Y at 3.03 to 3.22 Å", "Co1": "1 Co at 2.31 Å, 3 Mn (1 at 2.48 and 2 at 2.49 Å) and 5 Y (1 at 2.91 and 4 at 2.94 Å)", "Co2": "2 Co at 2.24 Å (119° apart) and 7 Y at 2.91 to 3.28 Å", "Co3": "1 Co at 2.24 Å, 1 Mn at 2.69 Å and 7 Y at 2.88 to 3.25 Å"}, "lowest_mixture_of_other_formulas": [{"formula": "YCo", "space_group": "R-3m", "share_of_atoms": 0.714, "formation_energy_eV_per_atom": -0.116, "structure_is_from": "the Materials Project"}, {"formula": "Mn2Co", "space_group": "I4/mmm", "share_of_atoms": 0.214, "formation_energy_eV_per_atom": -0.227, "structure_is_from": "our own calculations"}, {"formula": "Y", "share_of_atoms": 0.071}], "energy_above_that_mixture_meV_per_atom": 62}, "notes_on_the_results": {"notes": ["The states at the Fermi level are averaged over about 0.1 eV. Its bands overlap so little that this average may be what gives it most of them, so they and the Sommerfeld coefficient are only rough.", "The relaxed crystal is itself among the listed phases, one from Alexandria.", "In its magnetic order, a distortion shifts atoms by up to 0.06 Å, which is averaged out in the structure that is given.", "It has no gap, as the valence and conduction bands overlap, by at least 0.09 eV."]}, "run_times": {"relaxation_and_ground_state": ["The learned potential PET-OMat, first guess at the structure, which DFT may not use (14 atoms): 10 s on 4 vCPUs (AMD EPYC).", "r²SCAN single point, 11 runs (spin-polarised): from 14 s (14 atoms, 36 k-points) to 4.5 min (14 atoms, 400 k-points) on 4 vCPUs, summing to 15 min.", "r²SCAN single point, 14 runs (spin-polarised): from 21 s (14 atoms, 180 k-points, light settings) to 3.0 min (56 atoms, 96 k-points) on 16 vCPUs, summing to 13 min.", "r²SCAN single point, 5 runs (spin-polarised): from 4 s (28 atoms, 90 k-points, light settings) to 6 s (56 atoms, 50 k-points, light settings) on one H100 GPU, summing to 27 s.", "r²SCAN relaxation, 4 runs (spin-polarised): from 43 s (14 atoms, 144 k-points, 10 steps) to 2.2 min (56 atoms, 36 k-points, 8 steps) on 16 vCPUs (AMD EPYC), summing to 6.0 min.", "r²SCAN relaxation, 3 runs (28 atoms, spin-polarised): from 6 s (80 k-points, 6 steps) to 8 s (84 k-points, 8 steps) on one H100 GPU, summing to 22 s.", "r²SCAN single point, 5 runs (spin-polarised, light settings): from 2.9 min (14 atoms, 180 k-points) to 9.7 min (28 atoms, 100 k-points) on 4 vCPUs, summing to 29 min.", "r²SCAN single point, 21 runs (spin-polarised, light settings): from 63 s (28 atoms, 90 k-points) to 7.5 min (14 atoms, 180 k-points) on 16 vCPUs, summing to 82 min.", "r²SCAN single point, 6 runs (28 atoms, spin-polarised, light settings): from 87 s to 2.9 min (both of those: 90 k-points) on one H100 GPU, summing to 14 min.", "r²SCAN single point, 8 runs (28 atoms, spin-polarised, light settings): from 2.5 min (100 k-points) to 12 min (90 k-points) on 32 vCPUs (AMD EPYC), summing to 54 min.", "r²SCAN single point, with its SCF unconverged, 12 runs (spin-polarised, light settings): from 4.6 min (14 atoms, 180 k-points) to 51 min (28 atoms, 100 k-points) on 4 vCPUs, summing to 4.4 h.", "r²SCAN single point, with its SCF unconverged, 5 runs (28 atoms, spin-polarised, light settings): from 3.6 min to 13 min (both of those: 90 k-points) on 16 vCPUs, summing to 37 min.", "r²SCAN single point with band energies, 2 runs (56 atoms, 96 k-points, spin-polarised): 4.6 min (bands at 51 k-points) and 7.2 min (bands at 99 k-points) on 16 vCPUs (AMD EPYC).", "r²SCAN single point with band energies (56 atoms, 96 k-points, bands at 35 k-points, spin-polarised): 11 s on one H100 GPU.", "Together these used 89 vCPU-hours and 15 min of an H100."]}}